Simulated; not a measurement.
{"formula": "Sr3Al2Ge2", "space_group": "C2/m", "property": "plasma frequency and Fermi velocity", "method": {"name": "r²SCAN", "program": "The DFT code and BoltzTraP2 26.3.1", "known_error": "In our tests on 28 metals, its plasma frequencies missed the measured ones by 13% in the median and were mostly too high, most of all in the magnets Fe and FeSn, at 1.7 and 2.6 times the measured."}, "notes": ["BoltzTraP2 interpolated the bands from 746 irreducible k-points. The sums over the Fermi surface are at 300 K, without spin–orbit coupling. The plasma frequency is Drude's, unscreened. All electrons are taken to have one mean free path λ, which isn't calculated. Correlations that make electrons heavier are left out."], "caution": "The crystal's structure or ground state is in some doubt; see the notes after the results.", "values": {"plasma_frequency_eV": 2.75, "rms_fermi_velocity_1e5_m_per_s": 4.8, "resistivity_times_mean_free_path_1e-16_ohm_m2": 32.1, "lowest_plasma_frequency_eV": 1.81, "highest_plasma_frequency_eV": 3.32, "resistivity_times_mean_free_path_along_best_axis_1e-16_ohm_m2": 23.6, "resistivity_times_mean_free_path_along_worst_axis_1e-16_ohm_m2": 64.7}, "structure": {"cell": {"a": 11.77, "b": 4.643, "c": 8.201, "beta": 115.94}, "sites": [["Sr", "2a", 0, 0, 0], ["Sr", "4i", 0.177, 0, 0.622], ["Al", "4i", 0.308, 0, 0.0704], ["Ge", "4i", 0.4796, 0, 0.6553]], "relaxed_in": "r²SCAN", "starting_structure": "a calculated one from the Alexandria database"}, "ground_state": {"method": "r²SCAN", "program": "dft", "energy_above_hull_meV_per_atom": 97, "magnetic_order": "none"}, "notes_on_the_results": {"notes": ["The plasma frequency is 3.32 eV along b, 2.89 at 4° from the normal to the ab plane and 1.81 at 4° from a, with a root mean square of 2.75. On their own k-mesh, these sums have 0.36 states per eV and atom at the Fermi level.", "The resistivity times λ is 23.6 × 10⁻¹⁶ Ω m² along b, 28.1 at 6° from the normal to the ab plane and 64.7 at 6° from a, with a harmonic mean of 32.1.", "The remaining notes are on the crystal's structure and ground state.", "The crystal lies 97 meV per atom above another structure of this formula, one from the Materials Project in space group Immm."]}, "run_times": {"this_property": ["r²SCAN single point with band energies, 5 runs (7 atoms, 240 k-points): from 5 s (bands at 113 k-points) to 71 s (bands at 746 k-points) on 16 vCPUs, summing to 1.8 min.", "BoltzTraP2, band interpolation and Boltzmann transport, 3 runs (7 atoms, 4 bands): from 3 s (113 irreducible k-points) to 6 s (746 irreducible k-points) on 4 vCPUs (Intel Xeon), summing to 13 s.", "Together these used 30 vCPU-minutes."]}}